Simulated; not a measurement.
{"formula": "MgMn2Pd9", "space_group": "P4/mmm", "property": "electric field gradients and quadrupole couplings", "method": {"name": "r²SCAN", "program": "our DFT code", "known_error": "In our tests on 74 crystals, none a known magnet or with a U, 83 quadrupole couplings lay typically 10% from the measured ones, but small ones can be far off, and in four salts with nearly degenerate d orbitals Fe's Mössbauer splittings were mostly 1.6 to 3 times too large."}, "notes": ["The gradients are for atoms at rest. Vzz is the tensor's principal value of largest size. A coupling is the size of eQVzz/h, for the isotope's tabulated quadrupole moment Q (Stone, IAEA, INDC(NDS)-0833, 2021). A site's number counts its element's sites in the structure's order.", "The gradients are those of the magnetic state, whose order, uneven filling of the orbitals or slight distortion can give a site a gradient or an asymmetry that the structure's symmetry forbids. Where it makes a site's atoms differ, the largest is given. An NQR line leaves out the hyperfine field of that order, which would split it.", "The remaining notes are on the crystal's structure and ground state.", "r²SCAN can give a metal moments that are too large, or that the real one lacks, and can choose the wrong order."], "caution": "Some of these results are doubtful; see the notes after them.", "structure": {"cell": {"a": 3.908, "c": 11.756}, "sites": [["Mg", "1a", 0, 0, 0], ["Mn", "2g", 0, 0, 0.334], ["Pd", "1c", 0.5, 0.5, 0], ["Pd", "2e", 0, 0.5, 0.5], ["Pd", "2h", 0.5, 0.5, 0.3348], ["Pd", "4i", 0, 0.5, 0.1692]], "relaxed_in": "r²SCAN", "starting_structure": "a calculated one from the Alexandria database"}, "values": {"sites": {"Mg": {"Vzz_1e21_V_per_m2": 0.06, "asymmetry": 0.0, "isotope": "25Mg", "quadrupole_coupling_size_MHz": 0.3, "highest_NQR_line_MHz": 0.09}, "Mn": {"Vzz_1e21_V_per_m2": -0.12, "asymmetry": 0.0, "Vzz_axis": "along c", "isotope": "55Mn", "quadrupole_coupling_size_MHz": 0.947, "highest_NQR_line_MHz": 0.284}, "Pd1": {"Vzz_1e21_V_per_m2": -4.15, "asymmetry": 0.0, "isotope": "105Pd", "quadrupole_coupling_size_MHz": 66.3, "highest_NQR_line_MHz": 19.9}, "Pd2": {"Vzz_1e21_V_per_m2": -2.21, "asymmetry": 0.57, "isotope": "105Pd", "quadrupole_coupling_size_MHz": 35.2, "highest_NQR_line_MHz": 10.0}, "Pd3": {"Vzz_1e21_V_per_m2": -2.07, "asymmetry": 0.0, "isotope": "105Pd", "quadrupole_coupling_size_MHz": 33.1, "highest_NQR_line_MHz": 9.93}, "Pd4": {"Vzz_1e21_V_per_m2": -3.06, "asymmetry": 0.13, "isotope": "105Pd", "quadrupole_coupling_size_MHz": 48.9, "highest_NQR_line_MHz": 14.6}}}, "ground_state": {"method": "r²SCAN", "program": "our DFT code", "energy_above_hull_meV_per_atom": 4, "magnetic_order": "antiferromagnetic"}, "notes_on_the_results": {"notes": ["At Mn, a coarser mesh of k-points changes the gradient by 30%.", "By Löwdin's projections, Mn's d orbitals hold 5.43 electrons, and dxy + dx²−y² − (dxz + dyz)/2 − dz² is −0.01, with z along the axis of Vzz. These counts move charge from anions to cations, so they compare only between sites with like neighbours, and to about 0.03 electron. A positive imbalance makes Vzz more positive, but uneven p orbitals, which aren't counted, often outweigh it.", "The gradient at Pd1, Pd2, Pd3 and Pd4 is what is left of large parts that cancel. In our repeats of gradients over 0.3 × 10²¹ V/m² that passed our other checks, our DFT code's and VASP's sizes differed by over a quarter at 3 of 36 sites of Pd and 12 of 55 of Pt.", "At Mg, Pd1, Pd2, Pd3 and Pd4, a coarser mesh of k-points may change the gradient by up to a quarter, or by 0.04 × 10²¹ V/m² where it is small."]}, "run_times": {"this_property": ["Our DFT code, r²SCAN single point with electric field gradients, 2 runs (24 atoms, spin-polarised): 46 s (324 k-points) and 63 s (512 k-points) on 16 vCPUs (AMD EPYC).", "Our DFT code, r²SCAN single point (24 atoms, 324 k-points, spin-polarised): 74 s on 16 vCPUs (AMD EPYC).", "Together these used 49 vCPU-minutes."]}}